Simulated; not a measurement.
{"formula": "FePt2Zn", "space_group": "P4/mmm", "property": "surface energy and work function", "of": {"face": "(1 0 0)", "termination": "half a plane of Pt, with FeZn at 1.40 Å beneath it as cut"}, "method": {"name": "r²SCAN on a slab", "program": "dft", "known_error": "In our r²SCAN tests on four faces of Fe and Ni, work functions were 0.25 to 1.0 eV too low, and Fe's mean surface energy matched measurement; other magnets' are untested."}, "notes": ["The slab was started in the crystal's magnetic order, and no other was tried at the face.", "The surface stress is rough: in our test on one face of a metal, it went from 0.8 to 1.9 N/m with the mesh and the thickness.", "The moments are sizes, for each element's outermost atoms, however deep those lie. Each is within a sphere whose radius is about 0.4 of its atom's shortest bond, so a change in that bond at the face changes the value by that alone.", "The cut leaves half of one plane on each side, and a face that ends in a whole plane can have very different values.", "The slab is bare and stoichiometric. A learned potential (PET-OMat) chose its cut and starting positions, from which r²SCAN relaxed it. A reconstruction may have been missed, and no other thickness was tried.", "The values leave out spin–orbit coupling.", "The remaining notes are on the crystal's structure and ground state.", "r²SCAN puts the magnetic metals Cr, Fe and Co too low in energy beside many of their compounds, so one that has been made can seem unstable, most of all where that element is among its competing phases.", "r²SCAN can give a metal moments that are too large, or that the real one lacks, and can choose the wrong order."], "structure": {"cell": {"a": 2.798, "c": 7.17}, "sites": [["Fe", "1a", 0, 0, 0], ["Pt", "2h", 0.5, 0.5, 0.2495], ["Zn", "1b", 0, 0, 0.5]], "relaxed_in": "r²SCAN", "starting_structure": "a calculated one from the Alexandria database", "slab": {"atoms": 32, "thickness_A": 11.2, "surface_cell": {"a": 2.8, "b": 14.34, "gamma": 90.0}}}, "values": {"surface_energy_J_per_m2": 1.99, "work_function_eV": 4.49, "tensile_surface_stress_averaged_over_directions_N_per_m": 1.7, "outer_atoms_move_out_from_slab_middle_A": {"Pt": -0.17}, "moment_within_spheres_of_topmost_atoms_μB": {"Fe": 3.3}, "their_moment_within_spheres_in_the_crystal_μB": {"Fe": 3.35}}, "ground_state": {"method": "r²SCAN", "program": "dft", "energy_above_hull_meV_per_atom": 2, "magnetic_order": "ferromagnetic"}, "notes_on_the_results": {"notes": ["The cut breaks 19.9 Fe–Pt (2.67 Å), 19.9 Pt–Zn (2.67 Å), 10.0 Pt–Pt (2.80 Å), 5.0 Fe–Fe (2.80 Å) and 5.0 Zn–Zn (2.80 Å) bonds per nm², for the two new faces together.", "Another cut of this face gives 2.06 J/m², as the mean of its two sides.", "Another cut of this face gives 2.05 J/m²."]}, "run_times": {"this_property": ["The learned potential PET-OMat, first guess at the structure, which DFT may not use (4 atoms): 6 s on 4 vCPUs (AMD EPYC).", "The learned potential PET-OMat, screening and relaxations of candidate slabs, 3 runs (at most 96 atoms): from 23 s (1 face) to 1.7 min (14 faces) on 16 vCPUs, summing to 2.6 min.", "r²SCAN relaxation in a fixed cell, 5 runs (spin-polarised, cell with vacuum): from 22 s (16 atoms, 91 k-points, 3 steps) to 3.8 min (32 atoms, 39 k-points, 12 steps) on 16 vCPUs, summing to 6.9 min.", "r²SCAN single point, 7 runs (spin-polarised): from 15 s (8 atoms, 2,000 k-points) to 5.0 min (32 atoms, 80 k-points, cell with vacuum) on 16 vCPUs, summing to 9.9 min.", "r²SCAN single point, 2 runs (4 atoms, spin-polarised): 56 s (3,840 k-points) and 80 s (3,600 k-points) on 4 vCPUs (Intel Xeon).", "Together these used 5.3 vCPU-hours.", "These runs were for 5 cuts of its faces together."]}}